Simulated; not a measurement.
{"material": "P6₃/mmc Zn(0001) on P-6m2 WC(10-11)", "family": "joints between two conductors", "design": {"substrate": "WC", "film": "Zn", "fit": 1}, "method": "One abrupt interface between two stoichiometric slabs in vacuum, at 0 K, with the film strained to the substrate. Indices are on the axes of each space group's standard setting. Each crystal was relaxed beforehand in r²SCAN+rVV10 in VASP. The learned potential PET-MAD ranked its faces and endings, and with D3 chose the arrangement, and but for magnetic metals and some other magnets set the film's thinning and inner displacements and each slab's far face, which DFT holds as they are. r²SCAN+rVV10 in our DFT code (PAW, 480 eV, dipole correction) relaxed up to 6 Å on each side of the interface, and the same atoms of each slab alone, for up to three pairs of endings. The values are those of the pair with the highest work of separation less the cost of its two cuts, which is the potential's less what the bare slabs gain in DFT.", "check_against_measurements": {"summary": "The works were compared with published values for 30 pairs. The 6 pairs of solid elements, whose values rest on estimated surface energies, were 0.27 J/m² off (root mean square), but the 24 of a metal on a carbide, nitride or boride, mostly measured as liquid drops and then raised by 28% (the median by which the solid metals' calculated surface energies exceed their liquids' measured surface tensions), were 1.3 J/m² too high on average, and their differences hardly beat predicting none (1.15 against 1.26 J/m²). The work functions of 41 faces, nearly all of elements, were 0.31 eV off, and 0.11 eV too low on average. Works between other compounds, and the distance, are unchecked. About a fifth of the library was added after this comparison: most of its magnets, ordered alloys and semimetals, every crystal of over 24 atoms, and those with Pr, Nd or a noble gas.", "properties": {"work of separation": {"bar": "missed, with an error in a change of 1.18 J/m², against a bar of 0.45 and 1.44 for predicting no change", "least_change_taken_as_resolved": "1.45 J/m²"}, "contact potential": {"bar": "missed, with an error in a change of 0.41 eV, against a bar of 0.30 and 0.82 for predicting no change", "least_change_taken_as_resolved": "0.45 eV"}}}, "warnings": ["Nothing tests how far the two crystals would react in time, or whether this interface could be grown. Other faces, endings or oxygen contents can give very different values."], "substrate": {"formula": "WC", "space_group": "P-6m2", "lattice_lengths_A": [2.905, 2.905, 2.833], "face": "(10-11)", "cells_in_the_ending": 1, "outer_planes_before_relaxing": "W, C at 0.3 Å, W at 1.9 Å, C at 2.2 Å", "on_the_relaxed_bare_face": "each element's outermost atom lies at a depth of 0.0 Å for W and 0.2 Å for C", "bare_work_function_eV": 4.25}, "film": {"formula": "Zn", "space_group": "P6_3/mmc", "lattice_lengths_A": [2.628, 2.628, 4.727], "face": "(0001)", "cells_in_the_ending": 1, "outer_planes_before_relaxing": "Zn, Zn at 2.4 Å", "note": "The lattice lengths are the unstrained crystal's, and the bare levels the strained film's.", "bare_work_function_eV": 4.27}, "fit": "12 cells of Zn(0001) on 6 of WC(10-11), with [1-210] along [10-1-2], in 66.0 Å² and 144 atoms; the film is strained by −3.9% and −4.3% in the plane and +8.6% along its normal", "values": {"work_of_separation_J_per_m2": 2.69, "shortest_distance_across_A": 2.17, "contact_potential_eV": 0.02}, "standard_errors": {}, "definitions": {"work_of_separation_J_per_m2": "The energy to part the interface into two relaxed slabs, with the film still strained.", "shortest_distance_across_A": "The shortest distance between an atom of the substrate and one of the film.", "contact_potential_eV": "The film's work function less the substrate's, on the bare faces that join."}, "search": ["the learned potential PET-MAD, with D3's dispersion, relaxed 32 placings, and has a work of separation of 3.08 J/m² for this one", "WC ends, before relaxing and in one cell of its face, in W, C at 0.3 Å, W at 1.9 Å, C at 2.2 Å", "Zn ends, before relaxing and in one cell of its face, in Zn, Zn at 2.4 Å"], "other_endings": [], "bonding": "shortest distance across 2.17 Å (Zn–C, the film's atom first); contacts within 1.17 times their covalent radii and 0.7 Å of both atoms' shortest: Zn–C 3.0 per nm² at 2.17 Å, Zn–W 30.3 per nm² at 2.70–3.03 Å", "structure": {"cell_A": [[0.0, 7.577, 0.0], [-8.715, 0.0, 0.0], [0.0, 0.0, 38.4]], "symbols": "C W C W C W C W C W C W C W C W C W C W C W C W C W C W C W C W C W C W C W C W C W C W C W C W C W C W C W C W C W C W C W C W C W C W C W C W C W C W C W C W C W C W Zn Zn Zn Zn Zn Zn Zn Zn Zn Zn Zn Zn Zn Zn Zn Zn Zn Zn Zn Zn Zn Zn Zn Zn Zn Zn Zn Zn Zn Zn Zn Zn Zn Zn Zn Zn Zn Zn Zn Zn Zn Zn Zn Zn Zn Zn Zn Zn Zn Zn Zn Zn Zn Zn Zn Zn Zn Zn Zn Zn", "substrate_atoms": 84, "positions_from_the_learned_potential_A": [[-4.36, 6.73, 7.12], [-5.81, 5.19, 7.41], [-4.36, 4.65, 8.96], [-4.36, 6.81, 9.26], [-5.81, 6.3, 10.86], [-4.36, 4.69, 11.16], [-5.81, 4.18, 12.74], [-5.81, 6.35, 13.06], [-4.36, 5.85, 14.63], [-5.81, 4.23, 14.94], [-5.81, 7.5, 16.52], [-4.36, 5.89, 16.85], [-5.81, 5.37, 18.35], [-7.2, 3.72, 18.72], [-2.91, 2.94, 7.12], [-4.36, 1.4, 7.41], [-2.91, 0.86, 8.96], [-2.91, 3.02, 9.26], [-4.36, 2.51, 10.86], [-2.9, 0.9, 11.16], [-4.36, 0.39, 12.74], [-4.36, 2.57, 13.06], [-2.9, 2.06, 14.64], [-4.35, 0.44, 14.95], [-4.36, 3.72, 16.5], [-2.91, 2.1, 16.86], [-4.39, 1.57, 18.4], [-5.86, 7.51, 18.71], [-1.46, 6.73, 7.12], [-2.9, 5.19, 7.41], [-1.45, 4.65, 8.96], [-1.45, 6.81, 9.26], [-2.91, 6.3, 10.86], [-1.45, 4.69, 11.16], [-2.9, 4.18, 12.74], [-2.9, 6.35, 13.06], [-1.46, 5.85, 14.64], [-2.9, 4.23, 14.95], [-2.9, 7.52, 16.54], [-1.45, 5.89, 16.86], [-2.93, 5.41, 18.39], [-4.36, 3.74, 18.66], [-0.0, 2.94, 7.12], [-1.45, 1.4, 7.41], [-0.0, 0.86, 8.96], [-0.0, 3.02, 9.26], [-1.45, 2.51, 10.86], [-8.71, 0.9, 11.16], [-1.45, 0.39, 12.74], [-1.45, 2.57, 13.06], [-0.0, 2.06, 14.63], [-1.45, 0.44, 14.95], [-1.45, 3.73, 16.54], [-8.71, 2.11, 16.85], [-1.44, 1.62, 18.39], [-2.87, 7.56, 18.74], [-7.26, 6.73, 7.12], [-8.71, 5.19, 7.41], [-7.26, 4.65, 8.96], [-7.26, 6.81, 9.26], [-0.0, 6.3, 10.86], [-7.26, 4.69, 11.16], [-0.0, 4.18, 12.74], [0.0, 6.35, 13.06], [-7.27, 5.84, 14.63], [-0.0, 4.23, 14.95], [-0.0, 7.51, 16.5], [-7.26, 5.87, 16.83], [-8.69, 5.36, 18.42], [-1.49, 3.78, 18.74], [-5.81, 2.94, 7.12], [-7.26, 1.4, 7.41], [-5.81, 0.86, 8.96], [-5.81, 3.02, 9.26], [-7.26, 2.51, 10.86], [-5.81, 0.9, 11.16], [-7.26, 0.39, 12.74], [-7.26, 2.57, 13.06], [-5.81, 2.05, 14.63], [-7.26, 0.44, 14.94], [-7.26, 3.71, 16.52], [-5.81, 2.08, 16.83], [-7.26, 1.59, 18.35], [-8.71, 7.55, 18.66], [-5.18, 4.44, 31.28], [-6.63, 4.44, 28.71], [-5.18, 4.44, 26.15], [-6.61, 4.43, 23.72], [-5.48, 4.51, 21.01], [-0.82, 4.44, 31.28], [-2.27, 4.44, 28.71], [-0.82, 4.44, 26.15], [-2.3, 4.45, 23.85], [-1.15, 4.3, 21.47], [-3.0, 3.18, 31.28], [-4.45, 3.18, 28.71], [-3.0, 3.18, 26.15], [-4.46, 3.16, 23.57], [-3.22, 3.05, 20.99], [-5.18, 1.92, 31.28], [-6.63, 1.91, 28.71], [-5.18, 1.92, 26.15], [-6.61, 1.87, 23.19], [-5.43, 2.0, 20.47], [-7.36, 3.18, 31.28], [-0.1, 3.18, 28.71], [-7.36, 3.18, 26.15], [-0.09, 3.19, 23.77], [-7.66, 3.27, 21.35], [-0.82, 1.92, 31.28], [-2.27, 1.91, 28.71], [-0.82, 1.92, 26.15], [-2.23, 1.96, 23.23], [-1.09, 1.78, 20.53], [-3.0, 0.65, 31.28], [-4.45, 0.65, 28.71], [-3.0, 0.66, 26.15], [-4.46, 0.64, 23.76], [-3.23, 0.52, 21.43], [-5.18, 6.97, 31.28], [-6.63, 6.96, 28.71], [-5.18, 6.97, 26.15], [-6.65, 6.96, 23.8], [-5.42, 7.06, 21.35], [-7.36, 0.65, 31.28], [-0.1, 0.65, 28.71], [-7.36, 0.66, 26.15], [-0.1, 0.67, 23.63], [-7.56, 0.73, 20.99], [-0.82, 6.97, 31.28], [-2.27, 6.96, 28.71], [-0.82, 6.97, 26.15], [-2.25, 6.96, 23.75], [-1.12, 6.84, 21.0], [-3.0, 5.71, 31.28], [-4.45, 5.7, 28.71], [-3.0, 5.71, 26.15], [-4.41, 5.67, 23.2], [-3.23, 5.55, 20.52], [-7.36, 5.71, 31.28], [-0.1, 5.7, 28.71], [-7.36, 5.71, 26.15], [-0.04, 5.74, 23.15], [-7.62, 5.79, 20.47]], "relaxed_positions_A": [[-4.36, 6.73, 7.12], [-5.81, 5.19, 7.41], [-4.36, 4.65, 8.96], [-4.36, 6.81, 9.26], [-5.81, 6.3, 10.86], [-4.36, 4.69, 11.16], [-5.81, 4.18, 12.74], [-5.81, 6.35, 13.06], [-4.35, 5.85, 14.63], [-5.81, 4.23, 14.93], [-5.81, 7.51, 16.51], [-4.36, 5.9, 16.82], [-5.81, 5.38, 18.32], [-7.22, 3.75, 18.67], [-2.91, 2.94, 7.12], [-4.36, 1.4, 7.41], [-2.91, 0.86, 8.96], [-2.91, 3.02, 9.26], [-4.36, 2.51, 10.86], [-2.9, 0.9, 11.16], [-4.36, 0.39, 12.74], [-4.36, 2.57, 13.06], [-2.9, 2.06, 14.64], [-4.35, 0.45, 14.93], [-4.35, 3.73, 16.5], [-2.9, 2.12, 16.84], [-4.39, 1.6, 18.37], [-5.84, 7.54, 18.66], [-1.46, 6.73, 7.12], [-2.9, 5.19, 7.41], [-1.45, 4.65, 8.96], [-1.45, 6.81, 9.26], [-2.91, 6.3, 10.86], [-1.45, 4.69, 11.16], [-2.9, 4.18, 12.74], [-2.9, 6.35, 13.06], [-1.45, 5.85, 14.64], [-2.9, 4.24, 14.93], [-2.9, 7.53, 16.53], [-1.45, 5.91, 16.84], [-2.92, 5.42, 18.37], [-4.36, 3.79, 18.62], [-0.0, 2.94, 7.12], [-1.45, 1.4, 7.41], [-0.0, 0.86, 8.96], [-0.0, 3.02, 9.26], [-1.45, 2.51, 10.86], [-8.71, 0.9, 11.16], [-1.45, 0.39, 12.74], [-1.45, 2.57, 13.06], [-0.0, 2.06, 14.63], [-1.45, 0.45, 14.93], [-1.45, 3.74, 16.54], [-8.71, 2.12, 16.83], [-1.43, 1.63, 18.38], [-2.89, 7.6, 18.68], [-7.26, 6.73, 7.12], [-8.71, 5.19, 7.41], [-7.26, 4.65, 8.96], [-7.26, 6.81, 9.26], [-0.0, 6.3, 10.86], [-7.26, 4.69, 11.16], [0.0, 4.18, 12.74], [0.0, 6.35, 13.06], [-7.26, 5.84, 14.63], [-0.0, 4.24, 14.93], [0.0, 7.52, 16.5], [-7.26, 5.88, 16.81], [-8.68, 5.39, 18.39], [-1.47, 3.81, 18.68], [-5.81, 2.94, 7.12], [-7.26, 1.4, 7.41], [-5.81, 0.86, 8.96], [-5.81, 3.02, 9.26], [-7.26, 2.51, 10.86], [-5.81, 0.9, 11.16], [-7.26, 0.39, 12.74], [-7.26, 2.57, 13.06], [-5.81, 2.05, 14.63], [-7.26, 0.44, 14.93], [-7.26, 3.72, 16.51], [-5.81, 2.1, 16.81], [-7.25, 1.6, 18.33], [-8.7, 7.57, 18.63], [-5.22, 4.47, 31.37], [-6.67, 4.46, 28.8], [-5.22, 4.47, 26.24], [-6.66, 4.46, 23.81], [-5.49, 4.5, 21.04], [-0.86, 4.47, 31.37], [-2.31, 4.46, 28.8], [-0.86, 4.47, 26.24], [-2.33, 4.5, 23.89], [-1.15, 4.4, 21.46], [-3.04, 3.2, 31.37], [-4.49, 3.2, 28.8], [-3.04, 3.2, 26.24], [-4.5, 3.18, 23.62], [-3.17, 3.12, 20.97], [-5.22, 1.94, 31.37], [-6.67, 1.94, 28.8], [-5.22, 1.94, 26.24], [-6.66, 1.89, 23.26], [-5.34, 1.99, 20.44], [-7.4, 3.2, 31.37], [-0.13, 3.2, 28.8], [-7.4, 3.2, 26.24], [-0.12, 3.23, 23.84], [-7.66, 3.28, 21.37], [-0.86, 1.94, 31.37], [-2.31, 1.94, 28.8], [-0.86, 1.94, 26.24], [-2.27, 2.01, 23.36], [-1.01, 1.86, 20.49], [-3.04, 0.68, 31.37], [-4.49, 0.67, 28.8], [-3.04, 0.68, 26.24], [-4.5, 0.68, 23.84], [-3.2, 0.64, 21.47], [-5.22, 6.99, 31.37], [-6.67, 6.99, 28.8], [-5.22, 6.99, 26.24], [-6.69, 6.98, 23.82], [-5.36, 7.05, 21.32], [-7.4, 0.68, 31.37], [-0.13, 0.67, 28.8], [-7.4, 0.68, 26.24], [-0.13, 0.7, 23.73], [-7.51, 0.74, 21.0], [-0.86, 6.99, 31.37], [-2.31, 6.99, 28.8], [-0.86, 6.99, 26.24], [-2.3, 6.99, 23.76], [-1.13, 6.92, 21.02], [-3.04, 5.73, 31.37], [-4.49, 5.72, 28.8], [-3.04, 5.73, 26.24], [-4.48, 5.7, 23.29], [-3.26, 5.65, 20.5], [-7.4, 5.73, 31.37], [-0.13, 5.72, 28.8], [-7.4, 5.73, 26.24], [-0.08, 5.78, 23.21], [-7.66, 5.78, 20.45]], "largest_force_eV_per_A": 0.058}, "run_times": ["structure search with the learned potential PET-MAD and D3 (144 atoms): 203 s on 16 vCPUs (AMD EPYC).", "r²SCAN+rVV10 relaxation of a slab in our DFT code, 3 runs (60 to 144 atoms): 21 to 228 s each on 16 vCPUs (AMD EPYC).", "r²SCAN+rVV10 single point of a slab in our DFT code, 3 runs (60 to 144 atoms): 18 to 444 s each on 16 vCPUs (AMD EPYC, Intel Xeon)."]}